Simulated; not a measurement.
{"formula": "Ti2NiPt", "space_group": "Pmmn", "property": "plasma frequency and Fermi velocity", "method": {"name": "r²SCAN", "program": "The DFT code and BoltzTraP2 26.3.1", "known_error": "In our tests on 28 metals, its plasma frequencies missed the measured ones by 13% in the median and were mostly too high, most of all in the magnets Fe and FeSn, at 1.7 and 2.6 times the measured."}, "notes": ["BoltzTraP2 interpolated the bands from 1240 irreducible k-points. The sums over the Fermi surface are at 300 K, without spin–orbit coupling. The plasma frequency is Drude's, unscreened. All electrons are taken to have one mean free path λ, which isn't calculated. Correlations that make electrons heavier are left out."], "structure": {"origin_choice": 2, "cell": {"a": 2.998, "b": 4.134, "c": 9.63}, "sites": [["Ti", "2a", 0.25, 0.25, 0.0986], ["Ti", "2b", 0.25, 0.75, 0.3893], ["Ni", "2a", 0.25, 0.25, 0.8443], ["Pt", "2b", 0.25, 0.75, 0.6676]], "relaxed_in": "r²SCAN", "starting_structure": "a calculated one from the Alexandria database"}, "values": {"plasma_frequency_eV": 2.79, "rms_fermi_velocity_1e5_m_per_s": 3.31, "resistivity_times_mean_free_path_1e-16_ohm_m2": 23.3, "lowest_plasma_frequency_eV": 1.91, "highest_plasma_frequency_eV": 3.5, "resistivity_times_mean_free_path_along_best_axis_1e-16_ohm_m2": 16.4, "resistivity_times_mean_free_path_along_worst_axis_1e-16_ohm_m2": 45.8}, "ground_state": {"method": "r²SCAN", "program": "dft", "energy_above_hull_meV_per_atom": 45, "magnetic_order": "none"}, "notes_on_the_results": {"notes": ["The plasma frequency is 3.50 eV along a, 2.74 along b and 1.91 along c, with a root mean square of 2.79. On their own k-mesh, these sums have 0.41 states per eV and atom at the Fermi level.", "The resistivity times λ is 16.4 × 10⁻¹⁶ Ω m² along a, 21.6 along b and 45.8 along c, with a harmonic mean of 23.3.", "The remaining notes are on the crystal's structure and ground state.", "The crystal's relaxation began in space group P2_1/m with 8 atoms in the primitive cell, and ended within 0.03 Å of the higher symmetry of space group Pmmn."]}, "run_times": {"this_property": ["r²SCAN single point with band energies, 5 runs (8 atoms, 352 k-points): from 10 s (bands at 175 k-points) to 24 s (bands at 1,240 k-points) on 16 vCPUs (AMD EPYC), summing to 75 s.", "BoltzTraP2, band interpolation and Boltzmann transport, 3 runs (8 atoms, 8 bands): from 5 s (175 irreducible k-points) to 8 s (1,240 irreducible k-points) on 4 vCPUs (AMD EPYC), summing to 19 s.", "Together these used 21 vCPU-minutes."]}}